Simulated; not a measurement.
{"formula": "Fr2In2As2O", "space_group": "C2/m", "property": "relaxed structure and formation energy", "method": {"name": "r²SCAN+rVV10", "program": "dft", "known_error": "On compounds with a large volume per atom in our tests, it missed measured formation enthalpies by 0.06 eV per atom and volumes by 1.7% on average."}, "notes": ["A learned potential took the relaxation's first steps, and DFT finished it. No distortion of lower symmetry was looked for, except any that an order of spins or orbitals brings, so the crystal may be unstable against one.", "The values with spin–orbit coupling rest on a further run, with no atom moved. All the others leave it out.", "The hull is built from a list of measured and predicted phases of these elements, in the same method. Most of those were relaxed by a learned potential and then loosely by DFT, which in a few left the potential's cell as it was.", "Our list of phases has no other structure of this formula, so none was compared.", "Nearly all the compounds of Fr from which the hull is built are copies of like elements' compounds, so a missing competing phase is likelier than usual.", "Francium has no stable isotope, so this crystal is radioactive.", "The gap of an oxide of Zn, Cd, In or tetravalent Sn in r²SCAN+rVV10 is often half the real one."], "structure": {"cell": {"a": 13.216, "b": 4.348, "c": 8.643, "beta": 121.44}, "sites": [["Fr", "4i", 0.4389, 0, 0.6759], ["In", "4i", 0.1747, 0, 0.0605], ["As", "4i", 0.198, 0, 0.7635], ["O", "2a", 0, 0, 0]], "relaxed_in": "r²SCAN+rVV10", "before_relaxation": {"source": "a guess, made by putting other elements into another crystal's structure, with its cell estimated from like compounds, by learned potentials and a fit to DFT's volumes", "space_group": "C2/m", "cell": {"a": 13.353, "b": 4.428, "c": 8.693, "beta": 120.81}, "sites": [["Fr", "4i", 0.4432, 0, 0.6831], ["In", "4i", 0.1752, 0, 0.0625], ["As", "4i", 0.1985, 0, 0.7621], ["O", "2a", 0, 0, 0]]}}, "values": {"formation_energy_eV_per_atom": -0.911, "energy_above_hull_meV_per_atom": 0, "band_gap_eV": 1.17, "gap_is_direct": true, "least_direct_gap_eV": 1.17, "density_g_per_cm3": 6.59, "volume_Å3_per_atom": 30.27, "magnetic_order": "none", "formation_energy_with_spin_orbit_eV_per_atom": -0.915, "band_gap_with_spin_orbit_eV": 1.07, "least_direct_gap_with_spin_orbit_eV": 1.07, "dimensions_of_bonding": 3, "is_polar": false, "nearest_neighbours_Å": {"In–O": 2.08, "In–As": 2.68, "Fr–O": 3.3}, "neighbours": {"Fr": "2 O at 3.30 Å (83° apart), 5 As (1 at 3.64, 2 at 3.78 and 2 at 3.91 Å) and 2 In at 3.83 Å", "In": "1 O at 2.08 Å and 3 As (2 at 2.68 and 1 at 2.74 Å) [InOAs₃ tetrahedron, angles 101 to 115°]", "As": "3 In (2 at 2.68 and 1 at 2.74 Å) and 5 Fr (1 at 3.64, 2 at 3.78 and 2 at 3.91 Å)", "O": "2 In at 2.08 Å (180° apart) and 4 Fr at 3.30 Å"}, "shortest_distances_of_other_pairs_Å": {"In–In": 3.46}, "lowest_mixture_of_other_formulas": [{"formula": "Fr5In3As4", "space_group": "P2_1/c", "share_of_atoms": 0.596, "formation_energy_eV_per_atom": -0.583, "structure_is_by_analogy": true}, {"formula": "In2O3", "space_group": "Ia-3", "share_of_atoms": 0.155, "formation_energy_eV_per_atom": -1.909, "structure_is_from": "the Materials Project"}, {"formula": "InAs", "space_group": "F-43m", "share_of_atoms": 0.149, "formation_energy_eV_per_atom": -0.36, "structure_is_from": "the Materials Project"}, {"formula": "Fr3AsO4", "space_group": "Pnma", "share_of_atoms": 0.099, "formation_energy_eV_per_atom": -1.856, "structure_is_by_analogy": true}], "energy_above_that_mixture_meV_per_atom": -29}, "notes_on_the_results": {"notes": ["Through its 3 As and 1 O, In shares edges with 2 In, and corners with 3 In (In–O/As–In 108 to 180°). That count leaves out Fr.", "The formation energy is relative to bcc Fr (a calculated form, as the solid has never been made), fcc In, grey As and O₂ molecules.", "The relaxed crystal is itself among the listed phases, one built by analogy with a form of Cs₂In₂As₂O.", "No moments survive from a start with parallel spins.", "The band gap is direct, at Γ."]}, "run_times": {"relaxation_and_ground_state": ["The learned potential PET-MAD, first guess at the structure, which DFT may not use (7 atoms): 18 s on 4 vCPUs (Intel Xeon).", "r²SCAN+rVV10 single point, 3 runs (7 atoms): from 11 s (36 k-points) to 70 s (45 k-points, spin-polarised) on 4 vCPUs, summing to 1.7 min.", "r²SCAN+rVV10 relaxation (7 atoms, 108 k-points, 6 steps): 48 s on 16 vCPUs (Intel Xeon).", "r²SCAN+rVV10 single point with band energies, 2 runs (7 atoms, 48 k-points): 19 s (bands at 89 k-points) and 31 s (bands at 5 k-points) on 4 vCPUs.", "r²SCAN+rVV10+SOC single point with band energies (7 atoms, 36 k-points, bands at 10 k-points): 32 s on 16 vCPUs (Intel Xeon).", "Together these used 33 vCPU-minutes."]}}